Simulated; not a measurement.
{"formula": "ZrRh3", "space_group": "Pm-3m", "property": "sound speeds, the Debye temperature, and rough estimates of the thermal conductivity", "method": {"name": "Christoffel's equation for sound, starting from the crystal as relaxed in RPBE", "program": "dft", "run_in": "RPBE", "by_quantity": ["Debye temperature, longitudinal speed of sound, transverse speed of sound: RPBE, from the elastic constants"], "in_general": "The elastic constants, from strained cells in the ground state's own method, give the speeds and the Debye temperature. Cahill's model gives the conductivity of a glass, and Slack's formula a rough one for the crystal, with no scattering calculated and the anharmonicity guessed from Poisson's ratio. In our test on 51 measured crystals, with r²SCAN's elastic constants, Slack's was typically off by a factor of 2.6, either way. The ground state's own program gives the stresses. Our own scripts fit the elastic constants to them, and apply the published formulas."}, "structure": {"cell": {"a": 3.981}, "sites": [["Zr", "1a", 0, 0, 0], ["Rh", "3c", 0, 0.5, 0.5]], "relaxed_in": "RPBE", "starting_structure": "a measured one from the Crystallography Open Database"}, "values": {"longitudinal_sound_speed_of_a_polycrystal_in_km/s": 5.68, "shear_sound_speed_of_a_polycrystal_in_km/s": 3.18, "Debye_mean_of_the_sound_speeds_in_km/s": 3.52, "highest_sound_speed_in_any_direction_in_km/s": 5.99, "lowest_sound_speed_in_any_direction_in_km/s": 2.67, "acoustic_impedance_of_a_polycrystal_in_MRayl": 59.9, "Debye_temperature_from_the_elastic_constants_in_K": 418, "least_lattice_thermal_conductivity_at_300_K_by_Cahill's_model_in_W/(m_K)": 0.94, "lattice_thermal_conductivity_at_300_K_by_Slack's_formula_in_W/(m_K)": null}, "notes_on_the_results": {"notes": ["Sound, from the elastic constants by the DFT code's RPBE: in a polycrystal 5.68 km/s lengthwise and 3.18 in shear, from a bulk modulus of 198 GPa, a shear modulus of 106 GPa and a density of 10.53 g/cm³. Its acoustic impedance is 59.9 MRayl.", "The three waves' speeds in km/s are 5.32, 3.57 and 3.57 along a. Over all directions they range from 2.67 to 5.99.", "Debye temperature: 418 K, from a mean speed of 3.52 km/s, which is over the single crystal's directions and weights the slowest waves most.", "Cahill's model gives 0.94 W/(m K) at 300 K for the conductivity that its lattice would have as a glass, which is roughly the least that it could have.", "In RPBE it is a metal, whose electrons carry and scatter heat, so Slack's estimate is left out."]}, "run_times": {"this_calculation": ["RPBE relaxation in a fixed cell for the elastic constants, 2 runs (4 atoms, 19×19×19 k-mesh, 1 step): 6 to 9 s each on 16 vCPUs (AMD EPYC)."]}}